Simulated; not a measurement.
{"formula": "MgHf3Co8", "space_group": "P3m1", "property": "orbital make-up of the electronic states", "method": {"name": "r²SCAN, with Löwdin's projections of the states", "program": "our DFT code", "known_error": "In our tests on 61 crystals, our DFT code and VASP agreed within 0.05 eV on a centre and 1 point on a share nine times in ten, but another choice of orbitals often changes a share by 10 to 60% of itself, and typically moves a centre by 0.1 eV, or by 0.3 for an early metal's d and 0.7 for a metal's p."}, "notes": ["Our DFT code projects the states on free atoms' orbitals, made orthogonal by Löwdin's method, and our own script averages over energy, so counts and shares are approximate.", "A shell's centre is the mean energy of the middle 80% of its filled states, over all its element's atoms, and its marks are the means around their 10% and 90% points. Its count includes its share of the bonds, so a formally empty shell has one too.", "Energies are from the Fermi level, and states are counted down to −12 eV, or −17 for Hf 5d. A shell may have gaps between its marks, so its centre is a mean and needn't be a level. Weight in a distant band can pull a mark far out, and the centre too.", "Densities of states are of both spins, and are converged to about 5%, except beside narrow peaks and in dips. Those at the Fermi level are averaged over about 0.1 eV, so beside a steep edge they take in its tail.", "The rest of the states lies in shells that aren't named, such as most elements' outer s, or in no orbital, as between the atoms. Most metals' empty p shells aren't projected on, so their neighbours' counts and shares take in part of that weight.", "These states are calculated without spin–orbit coupling, which would split Hf 5d.", "The remaining notes are on the crystal's structure and ground state.", "r²SCAN puts the magnetic metals Cr, Fe and Co too low in energy beside many of their compounds, so one that has been made can seem unstable, most of all where that element is among its competing phases.", "r²SCAN can give a metal moments that are too large, or that the real one lacks, and can choose the wrong order."], "values": {"filled_shells": {"Hf 5d": {"electrons_per_atom": 3.3, "centre_eV": -2.74, "lower_mark_eV": -5.0, "upper_mark_eV": -0.6}, "Co 3d": {"electrons_per_atom": 7.8, "centre_eV": -2.64, "lower_mark_eV": -4.4, "upper_mark_eV": -0.9}}, "states_at_the_fermi_level_per_eV_per_atom": 1.02, "mean_states_per_eV_per_atom_in_ranges_from_the_fermi_level": {"−1.5 to 0 eV": 0.85, "−0.3 to 0 eV": 0.97, "0 to 0.3 eV": 0.93, "0 to 1.5 eV": 1.04}, "shares_at_the_fermi_level_percent": {"Co 3d": 73, "Hf 5d": 16, "the rest": 11}, "states_at_the_fermi_level_per_eV_per_atom_of_its_element": {"Hf 5d": 0.65, "Co 3d": 1.12}}, "structure": {"cell": {"a": 4.831, "c": 8.012}, "sites": [["Mg", "1a", 0, 0, 0], ["Hf", "1a", 0, 0, 0.3673], ["Hf", "1b", "1/3", "2/3", 0.508], ["Hf", "1b", "1/3", "2/3", 0.8858], ["Co", "1c", "2/3", "1/3", 0.4458], ["Co", "1c", "2/3", "1/3", 0.941], ["Co", "3d", 0.4987, 0.5013, 0.1928], ["Co", "3d", 0.8355, 0.1645, 0.6911]], "relaxed_in": "r²SCAN", "starting_structure": "a calculated one from the Alexandria database"}, "ground_state": {"method": "r²SCAN", "program": "our DFT code", "energy_above_hull_meV_per_atom": 26, "magnetic_order": "ferromagnetic"}, "notes_on_the_results": {"notes": ["Within 1.5 eV of the Fermi level the density of states, per eV and atom and averaged over about 0.1 eV, is highest (1.25) at +0.90 eV. Within 1.5 eV of the Fermi level it is lowest (0.50) at −0.70 eV."]}, "run_times": {"this_property": ["Our DFT code, r²SCAN single point with density of states (12 atoms, 405 k-points, 2,048-point k-mesh for the density of states, spin-polarised): 2.6 min on 16 vCPUs (AMD EPYC)."]}}